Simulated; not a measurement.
{"formula": "Ba2TbNbO6", "space_group": "I4/m", "property": "surface energy and band edges", "of": {"face": "(1 1 0)", "terminations": ["O, with 2 Ba at 0.13 Å beneath it as cut", "O, with TbNbO2 at 0.26 Å beneath it as cut"]}, "method": {"name": "r²SCAN on a slab, with HSE06 for the band edges that are marked so", "program": "our DFT code", "known_error": "In our tests on ten faces, ionisation energies were on average 0.4 eV off in HSE06 and 0.8 in r²SCAN, and up to 1.1 and 1.7 too low (MgO), and seven faces' affinities 0.3 and 0.4 eV off on average, and up to 0.9 and 1.2; the surface energy is untested."}, "notes": ["The band edges are the crystal's own, and leave out the face's states in the gap, which either side may hold.", "The cut breaks 22.2 Ba–O (2.82 to 3.19 Å), 2.8 Nb–O (2.00 Å) and 2.8 Tb–O (2.26 Å) bonds per nm², for the two new faces together.", "The slab's two sides differ, so its energy and stress are their means, and any pair of numbers is in the order of the terminations.", "The band edges leave out the 4f levels of Tb, which may really lie in the gap and set the ionisation energy or the affinity.", "The slab is bare and stoichiometric. A learned potential (PET-OMat) chose its cut and starting positions, from which r²SCAN relaxed it, with its middle held. A reconstruction may have been missed.", "The remaining notes are on the crystal's structure and ground state.", "Tb is calculated as trivalent, with its 4f electrons held in the core, so their moment and levels are left out. Its PAW file is pslibrary's, regenerated with an added f projector that was set by agreement with VASP.", "Tb's filled 4f level can really lie above the anions' bands, and narrow the gap greatly.", "The gap in r²SCAN is usually too narrow, unless a real 4f level lies inside it."], "values": {"mean_surface_energy_J_per_m2": 1.06, "ionisation_energy_eV": [4.17, 5.69], "electron_affinity_eV": [0.57, 2.08], "ionisation_energy_hse06_eV": [4.84, 6.32], "electron_affinity_hse06_eV": [0.23, 1.72], "filled_surface_states_above_valence_top_eV": 0.73, "mean_tensile_surface_stress_averaged_over_directions_N_per_m": 1.2, "outer_atoms_move_out_from_slab_middle_A": [{"O": -0.05}, {"O": -0.1}]}, "structure": {"cell": {"a": 5.975, "c": 8.518}, "sites": [["Ba", "4d", 0, 0.5, 0.25], ["Tb", "2a", 0, 0, 0], ["Nb", "2b", 0, 0, 0.5], ["O", "4e", 0, 0, 0.2651], ["O", "8h", 0.2343, 0.2967, 0]], "relaxed_in": "r²SCAN", "starting_structure": "a measured one from the Crystallography Open Database", "slab": {"atoms": 50, "thickness_A": 21.1, "surface_cell": {"a": 6.0, "b": 6.0, "gamma": 90.5}}}, "ground_state": {"method": "r²SCAN", "program": "our DFT code", "energy_above_hull_meV_per_atom": 0, "magnetic_order_without_4f_moments": "none"}, "run_times": {"this_property": ["The learned potential PET-OMat, first guess at the structure, which DFT may not use (10 atoms): 8 s on 4 vCPUs (AMD EPYC).", "The learned potential PET-OMat, screening and relaxations of candidate slabs, 3 runs (at most 128 atoms): from 56 s (1 face) to 9.0 min (12 faces) on 16 vCPUs (Intel Xeon), summing to 11 min.", "Our DFT code, r²SCAN single point, 6 runs (cell with vacuum): from 13 s (40 atoms, 12 k-points) to 24 s (60 atoms, 12 k-points) on 16 vCPUs (Intel Xeon), summing to 1.8 min.", "Our DFT code, r²SCAN single point, 8 runs: from 10 s (10 atoms, 96 k-points) to 46 s (40 atoms, 6 k-points, cell with vacuum) on 4 vCPUs (Intel Xeon), summing to 3.8 min.", "Our DFT code, r²SCAN relaxation in a fixed cell, 6 runs (cell with vacuum): from 11 s (30 atoms, 9 k-points, 6 steps) to 44 s (50 atoms, 9 k-points, 8 steps) on 16 vCPUs, summing to 2.5 min.", "Our DFT code, r²SCAN single point with band energies, 3 runs (cell with vacuum): from 18 s (50 atoms, 16 k-points, bands at 20 k-points) to 53 s (60 atoms, 12 k-points, bands at 22 k-points) on 16 vCPUs, summing to 99 s.", "Our DFT code, r²SCAN single point with band energies (10 atoms, 4×4×4 k-mesh, bands at 1 k-point): 7 s on 4 vCPUs (Intel Xeon).", "Our DFT code, HSE06 single point with band energies (10 atoms, 4×4×4 k-mesh, bands at 2 k-points): 29 s on 16 vCPUs (AMD EPYC).", "Our DFT code, HSE06 single point, 3 runs (cell with vacuum): from 1.7 min to 4.9 min (both of those: 30 atoms, 9 k-points) on 16 vCPUs, summing to 11 min.", "Together these used 7.9 vCPU-hours.", "These runs were for 3 cuts of its faces together."]}}